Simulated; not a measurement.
{"formula": "Sr2Pd5Zn4", "space_group": "Fmmm", "property": "optical response and colour of a metal", "method": {"name": "r²SCAN", "program": "dft", "known_error": "In our tests on 21 metals, its reflectance near 633 nm missed the measured one by 4 percentage points in the median, but by 19 to 28 in copper, TiN and AuAl₂, and in an earlier test by 38 in VN."}, "notes": ["The spectrum is that of independent particles, without local fields or spin–orbit coupling. The free electrons' damping isn't calculated, but taken as 0.1 eV. The transitions between bands are smeared by 0.1 eV, and their lifetimes, which would smooth peaks and dips, are left out.", "A reflectance is a flat surface's at normal incidence, and the colour is that of its mirror reflection in daylight. They and ε are means over polarisations. The film is free-standing and has that mean ε, and the sunlight is AM1.5G. The sphere is far smaller than the wavelength, and a value for a range is a mean over photon energy.", "The lowest plasmon is taken as the first energy at which ε₁ rises through zero with an ε₂ under 2, or under 5 if that zero is sharp. The strongest peak of energy loss can lie far higher."], "structure": {"cell": {"a": 5.759, "b": 9.778, "c": 15.22}, "sites": [["Sr", "8i", 0, 0, 0.3673], ["Pd", "4a", 0, 0, 0], ["Pd", "8e", 0.25, 0.25, 0], ["Pd", "8f", 0.25, 0.25, 0.25], ["Zn", "16m", 0, 0.1611, 0.1283]], "relaxed_in": "r²SCAN", "starting_structure": "a calculated one from the Alexandria database"}, "values": {"unscreened_plasma_energy_of_free_electrons_eV": 4.39, "least_unscreened_plasma_energy_over_polarisations_eV": 3.34, "polarisation_of_plasmon_and_onset": "along c", "lowest_plasmon_eV": 7.36, "interband_onset_eV": null, "reflectance_percent": {"450 nm": 52, "550 nm": 58, "633 nm": 58, "650 nm": 59}, "permittivity_at_633_nm": {"ε1": -5.7, "ε2": 14}, "interband_ε2": {"0.5 eV": 60, "0.75 eV": 36, "1 eV": 28, "1.25 eV": 24, "1.5 eV": 19, "2 eV": 14, "3 eV": 8.3, "5 eV": 4.0}, "plasmonic_quality_−ε1/ε2_at_633_nm": 0.41, "colour_CIELAB": {"L*": 80, "a*": -2, "b*": 5, "C*": 5}, "sunlight_absorbed_by_an_opaque_piece_percent": 39, "daylight_through_a_10_nm_film_percent": 33, "width_of_hyperbolic_range_eV": 0.0, "absorption_of_a_small_sphere_in_water_um2_per_um3": {"400 to 700 nm": 23, "700 to 1350 nm": 5.2}, "mean_interband_ε2_from_800_to_2500_nm": 30}, "ground_state": {"method": "r²SCAN", "program": "dft", "energy_above_hull_meV_per_atom": 34, "magnetic_order": "none"}, "notes_on_the_results": {"notes": ["The free electrons' plasma energy is 4.39 eV (3.3 along a, 3.3 along b and 5.9 along c). The plasmon is given for light polarised along c, where the crystal conducts best. With the transitions between bands, the lowest plasmon lies at 7.36 eV, where that polarisation's ε₁ rises through zero and ε₂, with the free electrons' part, is 2.0. By axis, the lowest plasmons are: none under 8 eV (a zero at 0.76 eV is too damped) along a, none under 8 eV (a zero at 0.70 eV is too damped) along b and 7.36 eV along c.", "For light polarised along c, the ε₂ of the transitions between bands is already over 1 at 0.3 eV, the lowest energy that is looked at, so no onset is given. A clear window, in which it stays under 1 just above the plasmon, is looked for only where the plasmon lies under 5 eV.", "At 633 nm, by axis, ε is −1.1 + 16i along a, −3.0 + 13i along b and −13 + 13i along c. Depending on the polarisation, it reflects 52% along a, 52% along b and 71% along c, a contrast of 19 points.", "The absorption of a small sphere of it in water has no strong, clear peak between 0.5 and 5 eV, but rises to 88 μm² per μm³ by 5 eV. The sphere's plasmon needs ε₁ near −3.5 and a small ε₂.", "From 3.44 eV to 4.28 eV, ε₁ is negative for one polarisation and positive for another, and that is the widest of several such stretches. But to count as hyperbolic it has to be larger in size than ε₂ in both, and no such range is 0.05 eV wide. Within that stretch it comes nearest at 3.80 eV, where ε is −2.9 + 6.5i along a, 0.31 + 6.3i along b and −2.7 + 4.3i along c."]}, "run_times": {"this_property": ["r²SCAN single point with independent-particle optics (11 atoms, 288 k-points, 144-point k-mesh for the optics, 177 bands, k·p interpolation between the k-points): 2.8 min on 4 vCPUs (AMD EPYC)."]}}